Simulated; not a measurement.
{"formula": "NdIr2B2", "space_group": "Fddd", "property": "thermal expansion", "method": {"name": "the quasi-harmonic approximation to first order (Grüneisen's relation), by finite displacements in r²SCAN", "program": "Our DFT code for the forces and stresses, with our own scripts for the phonons and their sums", "known_error": "In our test of r²SCAN on 24 metals, mostly elements, the mean coefficient near 300 K was typically 10% from the measured one, and nine in ten were within 27%, while along an axis r²SCAN and PBEsol differed by up to 7 × 10⁻⁶/K in seven metals, and by 17 in a layered one."}, "notes": ["The phonons are frozen waves at 3 special wavevectors, in supercells of up to 40 atoms, with the crystal pulled and pushed by up to 0.8%.", "The modes and the stiffness are kept as at 0 K, so above 300 K a real crystal's coefficient usually rises further than these do.", "The full quasi-harmonic approximation, which lets the crystal soften as it swells and here, as a simplification, takes each frequency as a straight line in the strain, is no surer than the first order.", "The middle third of the modes may mix unlike ones, so its mean frequency may be that of none of them.", "The listed modes are at the volume of 0 K, and their Grüneisen parameters are for pressure from all sides. A single mode's is less sure than a group's, above all at a low frequency.", "In a metal the axes are much less sure than their mean.", "Left out are defects, melting and other changes of phase, and any anharmonicity beyond the modes' shift with strain.", "A mean coefficient is over the directions, and at one temperature unless a range is named. The bulk moduli are Reuss's bound. Those at 0 and 300 K are the static lattice's at those temperatures' volumes, so they have only the softening that comes from swelling. The modes are grouped by frequency, and their Grüneisen parameters are weighted by heat capacity. Those, the thermal pressures and any compliances are at the volume of 0 K with zero-point motion, and the mean coefficient is the thermal pressure over three times the modulus there.", "Wavevectors q are in the reciprocal axes of the conventional cell.", "Our tests of these vibrations against measurement had no crystal with a partly filled 4f shell in the core.", "The values leave out spin–orbit coupling.", "The remaining notes are on the crystal's structure and ground state.", "Nd is calculated as trivalent, with its 4f electrons held in the core, so their moment and levels are left out. Its PAW file is pslibrary's, regenerated with an added f projector that was set by agreement with VASP.", "The ground state's values with spin–orbit coupling are our DFT code's without it, plus the changes that VASP finds in r²SCAN, since our DFT code can't add it with our PAW files that hold 4f electrons in the core."], "caution": "Some of these results are doubtful; see the notes after them.", "structure": {"origin_choice": 2, "cell": {"a": 6.052, "b": 9.384, "c": 10.576}, "sites": [["Nd", "8a", 0.125, 0.125, 0.125], ["Ir", "16g", 0.125, 0.125, 0.4948], ["B", "16f", 0.125, 0.4461, 0.125]], "relaxed_in": "r²SCAN", "starting_structure": "a calculated one from the Materials Project"}, "values": {"mean_linear_expansion_at_300_K_1e-6_per_K": 5.8, "expansion_by_axis_at_300_K_1e-6_per_K": {"a": 10.2, "b": 4.4, "c": 2.9}, "thermal_pressure_by_axis_at_300_K_MPa_per_K": {"a": 3.6, "b": 3.5, "c": 3.4}, "compliances_at_0_K_per_TPa": {"S11": 16.2, "S22": 4.33, "S33": 12.5, "S12": -3.13, "S13": -11.1, "S23": 0.21}, "mean_linear_expansion_by_temperature_1e-6_per_K": {"100 K": 3.5, "200 K": 5.0, "300 K": 5.8, "400 K": 6.3, "500 K": 6.6, "700 K": 6.9, "1000 K": 7.0, "1300 K": 7.1}, "mean_linear_expansion_from_300_to_1000_K_1e-6_per_K": 6.7, "fully_quasi_harmonic_expansion_at_300_K_1e-6_per_K": 6.0, "mean_gruneisen_parameter_at_300_K": 1.52, "mean_frequency_by_third_of_the_modes_cm-1": {"lowest": 90, "middle": 194, "highest": 560}, "gruneisen_parameter_by_third_of_the_modes": {"lowest": 1.6, "middle": 1.5, "highest": 1.4}, "part_of_mean_expansion_by_third_of_the_modes_1e-6_per_K": {"lowest": 2.4, "middle": 2.1, "highest": 1.2}, "thermal_pressure_at_300_K_MPa_per_K": 3.5, "zero_point_swelling_percent_of_volume": 0.44, "volume_at_300_K_Å3_per_atom": 15.14, "density_at_300_K_g_per_cm3": 12.07, "static_bulk_modulus_GPa": 203, "bulk_modulus_at_0_K_GPa": 200, "bulk_modulus_at_300_K_GPa": 197, "heat_capacity_at_constant_pressure_at_300_K_J_per_K_mol_atoms": 21.1, "specific_heat_at_300_K_J_per_g_K": 0.192, "electrons_part_of_heat_capacity_J_per_K_mol_atoms": 0.3, "calculated_wavevectors": [{"at": "q = (0, 0, 1/2)", "percent_of_zone": 25.0, "modes_as_cm-1_and_gruneisen_parameter": [[31, -0.3], [46, 1.1], [61, 2.4], [84, 1.3], [93, 2.1], [96, 1.8], [97, 2.5], [111, 2.3], [115, 0.8], [118, 1.7], [130, 1.2], [135, 1.5], [152, 1.7], [153, 1.6], [171, 1.66], [183, 1.83], [195, 1.77], [209, 2.03], [311, 0.73], [328, 0.68], [337, 0.68], [382, 0.66], [475, 1.6], [482, 1.56], [521, 1.45], [524, 1.31], [688, 2.18], [695, 2.1], [708, 2.04], [789, 1.72]]}, {"at": "q = (1/2, 1/2, 0)", "percent_of_zone": 50.0, "modes_as_cm-1_and_gruneisen_parameter": [[48, -0.6], [54, 3.0], [64, 1.2], [78, 1.8], [96, 2.2], [99, 1.9], [108, 1.5], [111, 2.2], [117, 1.9], [130, 1.4], [133, 0.8], [141, 1.6], [152, 1.7], [154, 1.8], [166, 1.9], [179, 1.64], [184, 1.94], [207, 1.9], [302, 0.82], [332, 0.86], [359, 0.7], [364, 0.78], [479, 1.59], [487, 1.49], [515, 1.42], [518, 1.34], [676, 2.24], [705, 2.08], [730, 1.95], [759, 1.81]]}, {"at": "q = (0, 1, 1/2)", "percent_of_zone": 25.0, "modes_as_cm-1_and_gruneisen_parameter": [[50, 1.7], [50, 1.7], [88, 1.9], [88, 1.9], [96, 1.2], [96, 1.2], [109, 1.7], [109, 1.7], [127, 1.7], [127, 1.7], [149, 1.5], [149, 1.5], [157, 1.5], [157, 1.5], [173, 1.91], [173, 1.91], [187, 1.79], [187, 1.79], [288, 0.84], [288, 0.84], [393, 0.67], [393, 0.67], [473, 1.57], [473, 1.57], [509, 1.43], [509, 1.43], [686, 2.15], [686, 2.15], [746, 1.89], [746, 1.89]]}]}, "ground_state": {"method": "r²SCAN", "program": "our DFT code", "energy_above_hull_meV_per_atom": 0, "magnetic_order_without_4f_moments": "none"}, "notes_on_the_results": {"notes": ["As a check, a set that samples the zone more coarsely (one special wavevector, in a supercell of 20 atoms) gives a mean coefficient of 5.9 × 10⁻⁶/K and a mean Grüneisen parameter of 1.54, both at 300 K. Along an axis the two sets' coefficients differ by up to 1.2 × 10⁻⁶/K. Both sets were chosen from the lattice alone, since none of the learned potentials could guide the choice.", "In the coarser set of wavevectors, the Grüneisen parameters of the groups of modes differ by up to 0.07, and their mean frequencies by up to 2%.", "Modes with a negative Grüneisen parameter cancel under 1% of what the rest adds to the mean coefficient. In the coarser set that share is 0%.", "In DFT the crystal has no imaginary mode at the wavevectors that were calculated for these numbers, at the volume that it has at rest. The electrons are smeared by 0.25 eV, which can hide an instability that comes from states near the Fermi level. But in the learned potential PET-OMat, which relaxes the structure in place of DFT, the crystal has modes that are very soft or change very steeply with strain. If it has a very soft mode after all, so few wavevectors miss what that adds.", "The expansion and the heat capacity lack the part of the 4f electrons that are held in the core.", "Its harmonic spectrum, by frozen waves, leaves it unsettled whether any mode is imaginary. The lowest came out at 21i cm⁻¹ at q = (4/5, 0, 0).", "The remaining notes are on the crystal's structure and ground state.", "Learned potentials relaxed some other structures of this formula and put them higher, and DFT didn't calculate them, so one may still be lower."]}, "run_times": {"this_property": ["The learned potential PET-OMat, relaxation, and quasi-harmonic phonons in supercells (10-atom unit cell): 99 s on 4 vCPUs (AMD EPYC).", "Our DFT code, r²SCAN single point, 20 runs (10 atoms, 384 k-points): 38 to 65 s each on 4 vCPUs (Intel Xeon), summing to 15 min.", "Our DFT code, r²SCAN single point, 198 runs: from 18 s (20 atoms, 90 k-points) to 3.8 min (40 atoms, 48 k-points) on 16 vCPUs, summing to 3.7 h.", "Together these used 61 vCPU-hours."]}}